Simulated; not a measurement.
{"formula": "ScRhGe", "space_group": "Pnma", "property": "optical response and colour of a metal", "method": {"name": "r²SCAN", "program": "dft", "known_error": "In our tests on 21 metals, its reflectance near 633 nm missed the measured one by 4 percentage points in the median, but by 19 to 28 in copper, TiN and AuAl₂, and in an earlier test by 38 in VN."}, "notes": ["The spectrum is that of independent particles, without local fields or spin–orbit coupling. The free electrons' damping isn't calculated, but taken as 0.1 eV. The transitions between bands are smeared by 0.1 eV, and their lifetimes, which would smooth peaks and dips, are left out.", "A reflectance is a flat surface's at normal incidence, and the colour is that of its mirror reflection in daylight. They and ε are means over polarisations. The film is free-standing and has that mean ε, and the sunlight is AM1.5G. The sphere is far smaller than the wavelength, and a value for a range is a mean over photon energy. The dip is the lowest clear local minimum from 390 to 750 nm, and its place is only rough.", "The lowest plasmon is taken as the first energy at which ε₁ rises through zero with an ε₂ under 2, or under 5 if that zero is sharp. The strongest peak of energy loss can lie far higher. Over 8 eV ε₁ often grazes zero, so the plasmon can be many eV wide, and another zero could have counted. Its energy hasn't been tested against measurement."], "structure": {"cell": {"a": 6.548, "b": 4.128, "c": 7.387}, "sites": [["Sc", "4c", 0.0113, 0.25, 0.1956], ["Rh", "4c", 0.1557, 0.25, 0.5625], ["Ge", "4c", 0.2783, 0.25, 0.8867]], "relaxed_in": "r²SCAN", "starting_structure": "a calculated one from the Materials Project"}, "values": {"unscreened_plasma_energy_of_free_electrons_eV": 2.64, "least_unscreened_plasma_energy_over_polarisations_eV": 2.17, "polarisation_of_plasmon_and_onset": "along b", "lowest_plasmon_eV": 17.46, "interband_onset_eV": null, "reflectance_percent": {"450 nm": 46, "550 nm": 50, "633 nm": 45, "650 nm": 46}, "permittivity_at_633_nm": {"ε1": 8.3, "ε2": 16}, "dip_in_reflectance": {"wavelength_nm": 630, "reflectance_percent": 45}, "interband_ε2": {"0.5 eV": 39, "0.75 eV": 33, "1 eV": 27, "1.25 eV": 27, "1.5 eV": 19, "2 eV": 17, "3 eV": 14, "5 eV": 9.2}, "colour_CIELAB": {"L*": 75, "a*": -3, "b*": 2, "C*": 4}, "sunlight_absorbed_by_an_opaque_piece_percent": 49, "daylight_through_a_10_nm_film_percent": 24, "width_of_hyperbolic_range_eV": 0.0, "absorption_of_a_small_sphere_in_water_um2_per_um3": {"400 to 700 nm": 14, "700 to 1350 nm": 5.4}, "mean_interband_ε2_from_800_to_2500_nm": 29}, "ground_state": {"method": "r²SCAN", "program": "dft", "energy_above_hull_meV_per_atom": 0, "magnetic_order": "none"}, "notes_on_the_results": {"notes": ["The free electrons' plasma energy is 2.64 eV (2.2 along a, 3.0 along b and 2.7 along c). The plasmon is given for light polarised along b, where the crystal conducts best. That polarisation's ε₁ first rises through zero at 0.47 eV, but with an ε₂ of 26 that is too damped to count as a plasmon. The lowest zero that is sharp, or has little loss, is the plasmon at 17.46 eV.", "Up to 8 eV, the mean ε₂ of the transitions between bands has a local peak of 42 at 0.6 eV. For light polarised along b, the ε₂ of the transitions between bands is already over 1 at 0.3 eV, the lowest energy that is looked at, so no onset is given. A clear window, in which it stays under 1 just above the plasmon, is looked for only where the plasmon lies under 5 eV.", "At 633 nm, depending on the polarisation, it reflects 43% along a, 47% along b and 46% along c, a contrast of 4 points.", "The absorption of a small sphere of it in water has no strong, clear peak between 0.5 and 5 eV, but rises to 52 μm² per μm³ by 5 eV. The sphere's plasmon needs ε₁ near −3.5 and a small ε₂.", "From 6.89 eV to 7.80 eV, ε₁ is negative for one polarisation and positive for another, and that is the widest of several such stretches. But to count as hyperbolic it has to be larger in size than ε₂ in both, and no such range is 0.05 eV wide. Within that stretch it comes nearest at 7.12 eV, where ε is 0.62 + 4.9i along a, −0.96 + 5.1i along b and −1.6 + 5.8i along c."]}, "run_times": {"this_property": ["r²SCAN single point with independent-particle optics (12 atoms, 320 k-points, 100 empty bands): 22 min on 4 vCPUs (AMD EPYC)."]}}